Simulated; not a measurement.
{"formula": "RbCuAl(PO4)2", "space_group": "P2_1/c", "property": "orbital make-up of the electronic states", "method": {"name": "r²SCAN+U (U = 3 eV on Cu), with Löwdin's projections of the states", "program": "our DFT code", "known_error": "In our tests on eleven compounds of Cr to Ni, VASP's U, which acts on other orbitals than our DFT code's, gave the d states 1 to 9 points more of the valence edge, in one made the lowest empty state another band's, and moved the d states' centre up by up to 0.4 eV and the anion's p down by up to 0.6 in the five where those were compared, while another choice of orbitals often changes a share by 10 to 60% of itself."}, "notes": ["Our DFT code projects the states on free atoms' orbitals, made orthogonal by Löwdin's method, and our own script averages over energy, so counts and shares are approximate.", "A shell's centre is the mean energy of the middle 80% of its filled states, over all its element's atoms, and its marks are the means around their 10% and 90% points. Its count includes its share of the bonds, so a formally empty shell has one too.", "What a shell has below the lowest energy that is counted, as in the 2s bands of N, O and F, is left out, so its count can be short.", "Energies are from the valence-band top, and states are counted down to −12 eV, or −17 for Rb 4p. A shell may have gaps between its marks, so its centre is a mean and needn't be a level. Weight in a distant band can pull a mark far out, and the centre too.", "The U lowers the filled states of the shell that it acts on and raises the empty ones, so these figures depend on its size.", "The shares of the highest filled and the lowest empty state are means over any states that are degenerate with them. Those within 0.3 eV can differ, since a flatter band nearby can outweigh that state.", "The rest of the states lies in shells that aren't named, such as most elements' outer s, or in no orbital, as between the atoms. Most metals' empty p shells aren't projected on, so their neighbours' counts and shares take in part of that weight.", "These states are calculated without spin–orbit coupling, which would split Rb 4p.", "The remaining notes are on the crystal's structure and ground state.", "In our tests on ten oxides and oxychlorides of divalent Cu, the gap in r²SCAN with a U missed measured ones by 0.4 eV on average, and was from 1.0 too narrow to 0.4 too wide.", "r²SCAN+U can choose the wrong magnetic order, or give one to a crystal that really has none."], "caution": "The crystal's structure or ground state is in some doubt; see the notes after the results.", "structure": {"cell": {"a": 5.067, "b": 14.1, "c": 9.364, "beta": 100.24}, "sites": [["Rb", "4e", 0.2125, 0.1734, 0.2864], ["Cu", "4e", 0.2389, 0.0417, 0.9512], ["Al", "4e", 0.247, 0.6298, 0.8897], ["P", "4e", 0.2747, 0.6718, 0.5496], ["P", "4e", 0.2783, 0.0122, 0.6643], ["O", "4e", 0.0085, 0.0503, 0.6965], ["O", "4e", 0.0959, 0.5857, 0.485], ["O", "4e", 0.1596, 0.7418, 0.9594], ["O", "4e", 0.2298, 0.5782, 0.075], ["O", "4e", 0.2522, 0.688, 0.7082], ["O", "4e", 0.4103, 0.0906, 0.5868], ["O", "4e", 0.4329, 0.1594, 0.9695], ["O", "4e", 0.4516, 0.5101, 0.3128]], "relaxed_in": "r²SCAN+U (U = 3 eV on Cu)", "starting_structure": "a calculated one from the Materials Project"}, "values": {"filled_shells": {"Rb 4p": {"electrons_per_atom": 6.0, "centre_eV": -8.36, "lower_mark_eV": -8.5, "upper_mark_eV": -8.0}, "Cu 3d": {"electrons_per_atom": 9.2, "centre_eV": -3.07, "lower_mark_eV": -5.3, "upper_mark_eV": -1.0}, "Al 3p": {"electrons_per_atom": 0.7, "centre_eV": -5.42, "lower_mark_eV": -8.4, "upper_mark_eV": -2.4}, "P 3p": {"electrons_per_atom": 1.1, "centre_eV": -5.31, "lower_mark_eV": -6.8, "upper_mark_eV": -2.4}, "O 2p": {"electrons_per_atom": 5.1, "centre_eV": -2.97, "lower_mark_eV": -6.8, "upper_mark_eV": -0.5}}, "shares_within_0.3_eV_of_the_valence_band_top_percent": {"O 2p": 91, "Cu 3d": 7, "the rest": 2}, "shares_within_0.3_eV_of_the_conduction_band_bottom_percent": {"Cu 3d": 70, "O 2p": 24, "P 3p": 1, "the rest": 5}, "shares_of_the_highest_filled_state_percent": {"O 2p": 90, "Cu 3d": 9, "the rest": 2}, "shares_of_the_lowest_empty_state_percent": {"Cu 3d": 70, "O 2p": 23, "P 3p": 1, "the rest": 5}}, "ground_state": {"method": "r²SCAN+U", "program": "our DFT code", "energy_above_hull_meV_per_atom": 0, "magnetic_order": "antiferromagnetic"}, "notes_on_the_results": {"notes": ["The highest energy at which Rb 4p holds most of the states is −8.23 eV, with no empty range between that and the next filled states.", "The remaining notes are on the crystal's structure and ground state.", "The electrons with a U may settle in several states, and this is the lowest that a search found in this cell."]}, "run_times": {"this_property": ["Our DFT code, r²SCAN+U single point with density of states (52 atoms, 45 k-points, 264-point k-mesh for the density of states, spin-polarised): 19 min on 16 vCPUs (Intel Xeon)."]}}